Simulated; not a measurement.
{"formula": "LaRhSi", "space_group": "P4/nmm", "property": "electric field gradients and quadrupole couplings", "method": {"name": "r²SCAN", "program": "dft", "known_error": "In our tests on 74 crystals, 83 quadrupole couplings of various elements lay typically 10% from the measured ones, and within 25% four times in five, though small ones can be far off."}, "notes": ["The gradients are for atoms at rest. Vzz is the tensor's principal value of largest size. A coupling is the size of eQVzz/h, for the isotope's tabulated quadrupole moment Q (Stone, IAEA, INDC(NDS)-0833, 2021)."], "caution": "Some of these results are doubtful; see the notes after them.", "structure": {"origin_choice": 2, "cell": {"a": 4.076, "c": 7.968}, "sites": [["La", "2c", 0.25, 0.25, 0.3103], ["Rh", "2a", 0.75, 0.25, 0], ["Si", "2c", 0.25, 0.25, 0.8354]], "relaxed_in": "r²SCAN", "starting_structure": "a calculated one from the Alexandria database"}, "values": {"sites": {"La": {"Vzz_1e21_V_per_m2": -6.04, "asymmetry": 0.0, "Vzz_axis": "along c", "isotope": "139La", "quadrupole_coupling_size_MHz": 30.1, "highest_NQR_line_MHz": 6.45}, "Rh": {"Vzz_1e21_V_per_m2": -6.23, "asymmetry": 0.0}, "Si": {"Vzz_1e21_V_per_m2": 0.05, "asymmetry": 0.0}}}, "ground_state": {"method": "r²SCAN", "program": "dft", "energy_above_hull_meV_per_atom": 51, "magnetic_order": "none"}, "notes_on_the_results": {"notes": ["At Rh and Si, a coarser mesh of k-points may change the gradient by up to a quarter, or by 0.04 × 10²¹ V/m² where it is small.", "The remaining notes are on the crystal's structure and ground state.", "The crystal lies 51 meV per atom above another structure of this formula, one from the Materials Project in space group P2_13.", "The ground state's bands, in r²SCAN, touch or overlap only slightly, and that functional can close a real gap."]}, "run_times": {"this_property": ["r²SCAN single point with electric field gradients (6 atoms, 2,800 k-points): 9 s on 16 vCPUs (Intel Xeon).", "r²SCAN single point with electric field gradients (6 atoms, 1,440 k-points): 40 s on 4 vCPUs (Intel Xeon).", "Together these used 5.1 vCPU-minutes."]}}